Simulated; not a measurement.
{"formula": "KLiPdF6", "space_group": "P312", "property": "electric field gradients and quadrupole couplings", "method": {"name": "r²SCAN", "program": "dft", "known_error": "In our tests on 74 crystals, 83 quadrupole couplings of various elements lay typically 10% from the measured ones, and within 25% four times in five, though small ones can be far off."}, "notes": ["The gradients are for atoms at rest. Vzz is the tensor's principal value of largest size. A coupling is the size of eQVzz/h, for the isotope's tabulated quadrupole moment Q (Stone, IAEA, INDC(NDS)-0833, 2021).", "The remaining notes are on the crystal's structure and ground state.", "In our tests on compounds of Rh, Ir, Pd, Pt or Au with oxygen or a halogen, the gap in r²SCAN was typically 30 to 50% narrower than HSE06's, which may itself be too wide."], "structure": {"cell": {"a": 5.183, "c": 5.829}, "sites": [["K", "1a", 0, 0, 0], ["Li", "1d", "1/3", "2/3", 0.5], ["Pd", "1f", "2/3", "1/3", 0.5], ["F", "6l", 0.3709, 0.0174, 0.6845]], "relaxed_in": "r²SCAN", "starting_structure": "a calculated one from the Alexandria database"}, "values": {"sites": {"K": {"Vzz_1e21_V_per_m2": -2.52, "asymmetry": 0.0, "isotope": "39K", "quadrupole_coupling_size_MHz": 3.67, "highest_NQR_line_MHz": 1.84}, "Li": {"Vzz_1e21_V_per_m2": 0.007, "asymmetry": 0.0, "Vzz_axis": "along c", "isotope": "7Li", "quadrupole_coupling_size_MHz": 0.0064, "highest_NQR_line_MHz": 0.0032}, "Pd": {"Vzz_1e21_V_per_m2": null}, "F": {"Vzz_1e21_V_per_m2": 21.2, "asymmetry": 0.13}}}, "ground_state": {"method": "r²SCAN", "program": "dft", "energy_above_hull_meV_per_atom": 15, "magnetic_order": "none"}, "notes_on_the_results": {"notes": ["In 10²¹ V/m², Vzz comes out as −0.17 (asymmetry 0.00) at Pd. That isn't given as a value, since it's what is left of large parts that cancel, on which our codes have disagreed."]}, "run_times": {"this_property": ["r²SCAN single point with electric field gradients (9 atoms, 7×7×7 k-mesh): 6 s on 4 vCPUs (Intel Xeon)."]}}